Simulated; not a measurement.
{"formula": "Mg3CrN4", "space_group": "Pmn2_1", "property": "spontaneous polarisation and its reversal", "method": {"name": "r²SCAN, with a search for a non-polar structure from which the Berry phase could be followed, at 0 K", "program": "The DFT code, with our own scripts for that search", "known_error": "In our tests on eight crystals a second program repeated the reference's energy within about 4 meV per atom, but those references all had sound paths to their crystals, and lay less than 200 meV per atom above them."}, "notes": ["The reference was relaxed with its symmetry held, and is given with its own axes, origin and order of sites.", "Of six far references that were found, DFT was given only the two that a learned potential, PET-OMat, chose after relaxing each itself. No value here is the potential's.", "The remaining notes are on the crystal's structure and ground state.", "The gap in r²SCAN is typically 20 to 30% too narrow, by our tests."], "caution": "Some of these results are doubtful; see the notes after them.", "structure": {"cell": {"a": 6.556, "b": 5.678, "c": 5.147}, "sites": [["Mg", "2a", 0, 0.1525, 0], ["Mg", "4b", 0.247, 0.3282, 0.4983], ["Cr", "2a", 0, 0.8259, 0.4885], ["N", "2a", 0, 0.1176, 0.5916], ["N", "2a", 0, 0.8214, 0.1561], ["N", "4b", 0.2215, 0.6821, 0.5934]], "relaxed_in": "r²SCAN", "starting_structure": "a calculated one from the Alexandria database"}, "values": {"spontaneous_polarisation_μC_per_cm2": null, "switching_barrier_upper_bound_meV_per_atom": null, "polar_well_depth_upper_bound_meV_per_atom": null, "ideal_switching_field_upper_bound_MV_per_cm": null, "reference_energy_above_the_crystal_meV_per_atom": 191, "reference_structure": {"space_group": "Pmmn", "origin_choice": 2, "cell": {"a": 4.313, "b": 6.96, "c": 5.934}, "sites": [["Mg", "2a", 0.25, 0.25, 0.1516], ["Mg", "4e", 0.25, 0.5021, 0.6729], ["Cr", "2b", 0.25, 0.75, 0.1733], ["N", "2a", 0.25, 0.25, 0.8197], ["N", "2b", 0.25, 0.75, 0.8773], ["N", "4e", 0.25, 0.5283, 0.3176]]}}, "ground_state": {"method": "r²SCAN", "program": "dft", "energy_above_hull_meV_per_atom": 0, "magnetic_order": "none"}, "notes_on_the_results": {"notes": ["No polarisation or barrier is given. The reference is a non-polar structure halfway to the reversed crystal, but it has no gap, or one under 0.15 eV, in r²SCAN (whose gaps are usually too narrow). Each atom is taken straight to a nearby place of its kind in the reversed copy, so routes on which a group turns far, and most on which layers slide, aren't tried.", "With no path to it, a reference this high says little of how firmly the crystal is polar, and no depth is given for the polar well.", "The search went on to far references, which take a large shear, or a shift of over 1.2 Å for some atom or 0.56 Å as a root mean square. Their paths' values are printed only for comparison, since a real crystal may well not switch by so long a route.", "A far one, in space group P-1, lies 194 meV per atom above the crystal. Its unrelaxed path's barrier is 709 meV per atom, and it carries 136 μC/cm².", "A far one, in space group Cmcm, lies 236 meV per atom above the crystal. It gives no polarisation, since it has no gap, or one under 0.15 eV, in r²SCAN (whose gaps are usually too narrow)."]}, "run_times": {"this_property": ["r²SCAN relaxation, 2 runs (16 atoms, 48 k-points): 11 s (11 steps) and 20 s (8 steps) on 4 vCPUs (AMD EPYC).", "r²SCAN relaxation, 4 runs (16 atoms): from 8 s (210 k-points, 5 steps) to 16 s (48 k-points, 15 steps) on 16 vCPUs (AMD EPYC), summing to 44 s.", "r²SCAN single point, 3 runs (16 atoms): from 9 s (480 k-points) to 14 s (280 k-points) on 16 vCPUs (AMD EPYC), summing to 33 s.", "r²SCAN single point (16 atoms, 240 k-points): 18 s on 4 vCPUs (AMD EPYC).", "The learned potential PET-OMat, screening of polarisation-switching paths (16 atoms, 6 paths): 35 s on 4 vCPUs (Intel Xeon).", "r²SCAN single point with band energies, 4 runs (16 atoms): from 9 s (144 k-points, bands at 62 k-points) to 20 s (250 k-points, bands at 747 k-points) on 16 vCPUs (AMD EPYC), summing to 59 s.", "r²SCAN single point with band energies (16 atoms, 250 k-points, bands at 11 k-points): 51 s on 4 vCPUs (AMD EPYC).", "r²SCAN single point with Berry-phase polarisation, 19 runs (16 atoms, 294 k-points): 39 s to 1.8 min each on 16 vCPUs (AMD EPYC), summing to 20 min.", "r²SCAN single point with Berry-phase polarisation (16 atoms, 294 k-points): 2.9 min on 4 vCPUs (AMD EPYC).", "Together these used 6.1 vCPU-hours."]}}